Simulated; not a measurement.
{"formula": "BaAg2MgV2O8", "space_group": "P-3", "property": "point defect", "of": {"defect": "K on Ba's site"}, "method": {"name": "HSE06 supercell at one k-point, with the atoms held where r²SCAN left them after a search in PBEsol, and corrected for its size", "program": "VASP 6.6.1, with our DFT code for the band gap and the permittivities, and pydefect 0.10.1 for the correction", "known_error": "Only two deep acceptors' levels were checked, which were 0.06 and 0.13 eV deeper than measured; it binds localised holes less deeply than our study in r²SCAN, by up to 2 eV in the widest gaps."}, "notes": ["Charges from +1 to −1 were calculated, in a supercell of 84 atoms whose images lie 9.5 Å apart. There, at one mean-value k-point, away from Γ, VASP relaxed eight defect structures with PBEsol, and then, with r²SCAN, the best at each charge that the defect held. A relaxation stops, often at its first step in the second functional, once it is predicted to gain under 4 meV more in the first or 8 meV in the second, and that gain is counted. One that runs out of steps may have up to 50 meV left. The size correction (after Kumagai and Oba) uses a static permittivity of 10.4 to 16.7 by axis.", "Only the nearest neighbours are listed, so longer bonds may be left out.", "In such a compound of V, HSE06's gap may be too wide as well as too narrow, and the levels' depths err with it.", "The remaining notes are on the crystal's structure and ground state.", "r²SCAN puts Cu's and Ag's filled d levels too high, so such a compound's gap is typically 0.8 to 1.5 eV too narrow, and can close."], "caution": "Some of these results are doubtful; see the notes after them.", "structure": {"cell": {"a": 5.509, "c": 7.215}, "sites": [["Ag", "2d", "1/3", "2/3", 0.3175], ["Ba", "1a", 0, 0, 0], ["Mg", "1b", 0, 0, 0.5], ["V", "2d", "1/3", "2/3", 0.7489], ["O", "2d", "1/3", "2/3", 0.9815], ["O", "6g", 0.0897, 0.3331, 0.6757]], "relaxed_in": "r²SCAN", "starting_structure": "a calculated one from the Materials Cloud three-dimensional crystals database, as copied in the data set Massive Atomic Diversity"}, "values": {"host_band_gap_eV": 4.42, "stable_charges": [0, -1], "further_charges_may_be_stable": true, "transition_levels": [{"charges": "0/-1", "above_valence_band_eV": null, "below_conduction_band_eV": null}]}, "ground_state": {"method": "r²SCAN", "program": "our DFT code", "energy_above_hull_meV_per_atom": 0, "magnetic_order": "none"}, "notes_on_the_results": {"notes": ["VASP then ran HSE06 on two of the defect's structures and on the perfect cell, with the atoms held. Those are the states that were stable in r²SCAN or might become so, and the hybrid hasn't tested any other charge. The valence-band top is the perfect cell's highest level, moved by r²SCAN's step from its k-point to the true top, and the gap of 4.4 eV is HSE06's by our DFT code.", "As the Fermi level rises through the gap, the defect's charge goes from 0 to −1. (0/−1) isn't settled: at a charge of 0, the study in r²SCAN, with self-interaction taken out, traps its hole, and the hybrid binds it less than that study does, and by under 0.6 eV if at all, on a structure from that study. It isn't known whether the defect can turn positive.", "Counting from the valence-band top, the study from r²SCAN's energies, in the same gap, has (0/−1) at 0.89 eV. That study's energy at a charge of 0 isn't plain r²SCAN's, whose self-interaction tends to spread a carrier. The trapped hole's energy is taken from its orbital, as calculated in the same structure without that carrier.", "At a charge of −1, it has 12 O at 2.95 to 3.28 Å, where Ba had 12 O at 2.86 to 3.18 Å.", "With self-interaction taken out, the study in r²SCAN traps a hole 0.89 eV from the valence-band top, at a charge of 0. Methods can differ by half an eV or more on such a carrier, even on one structure.", "These further numbers aren't settled. A state at a charge of 0 isn't counted, since a carrier is bound less than in r²SCAN with its self-interaction taken out. If it is counted, then by HSE06's own states, at 0 and −1, (0/−1) lies 0.58 eV above the valence-band top.", "No starting structure put a second hole into the first one's distortion, so a state with two may lie lower than any here, which would deepen its level or add one."]}, "run_times": {"this_property": ["Our DFT code, r²SCAN single point (14 atoms, 4×4×4 k-mesh): 8 s on 4 vCPUs (AMD EPYC).", "Our DFT code, HSE06 single point with band energies (14 atoms, 24 k-points, bands at 2 k-points): 29 s on 16 vCPUs (AMD EPYC).", "Our DFT code, r²SCAN single point with band energies (14 atoms, 108 k-points, bands at 4 k-points): 10 s on 4 vCPUs (AMD EPYC).", "Our DFT code, r²SCAN DFPT Γ-point phonons, permittivity and Born charges with their ground state (14 atoms, 4×4×4 k-mesh, further k-points of its own for the field's response): 22 s on 16 vCPUs (AMD EPYC).", "Our DFT code, r²SCAN DFPT Γ-point phonons with their ground state (14 atoms, 192 k-points): 46 s on 16 vCPUs (AMD EPYC).", "pydefect, finite-size charge corrections, 18 runs: 2 to 4 s each on 4 vCPUs, summing to 46 s.", "Its runs, timed or not, include those on the perfect crystal, and the semilocal search for the defect's structures."]}}